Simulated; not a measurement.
{"material": "amorphous Si₈₇La₁₃ oxide", "family": "silicate glasses and oxynitrides", "design": {"base": "Si", "second": "La", "second_percent": 13, "third": null, "third_percent": 0, "fourth": null, "fourth_percent": 0, "nitrogen": 0}, "nominal_atomic_percent": {"La": 4.43, "O": 65.93, "Si": 29.64}, "method": "One cell of this glass, which learned potentials quenched from the melt and DFT then relaxed. One cell's values scatter about the glass's. Springs kept the hot anions from pairing. So fast a quench leaves more disorder than a real glass has, and the composition may really crystallise or unmix. VASP then calculated the cells in r²SCAN+rVV10 at one k-point, without spin. A cell counts as relaxed if no force is over 0.15 eV/Å. A learned potential proposes how the ions follow a strain or a field, and directions in which it slides are pinned. That can leave one cell's modulus a fifth too high. The moduli are Voigt's averages, an upper bound. Neighbours are counted within 1.32 times the cation's usual distance to its three nearest anions, and their means are over the cations. The mean bond length averages each kind of bond's median. The formation energy is from the elements' crystals and molecules, whose runs had their own cutoff and k-meshes, with no correction. The electrons' responses are plain r²SCAN's. The spectrum is of independent electrons on a finer mesh, with the empty bands raised by HSE06's shift. Tauc's line is fitted where α is 30,000 to 200,000 per cm, and no gap is given where it ends well below the cells' lowest transitions. The index is at 633 nm, from ε∞ in a finite field, with that spectrum's dispersion.", "check_against_measurements": {"summary": "Against measurements on dense films and bulk glasses of oxides and oxynitrides, this method's mean error, and its root-mean-square error in a change, were: density 1% low and 5% (45 cases); Young's modulus 18% low and 21% (29 cases); index 1% high and 3% (34 cases); dielectric constant κ 3% low and 37% (76 cases); Tauc gap 13% low and 23% (31 cases, and 1 with no value). Over amorphous materials of all sorts, they were 1% high and 2% for 50 bond lengths, and 1% high and 13% for 53 coordination numbers. No formation energy or thermal conductivity was compared.", "properties": {"density": {"bar": "met", "least_change_taken_as_resolved": "12%"}, "Young's modulus": {"bar": "missed, with an error in a change of 21% (23% among films), against a bar of 11% and 64% for predicting no change", "least_change_taken_as_resolved": "26%"}, "refractive index": {"bar": "missed, with an error in a change of 4.1% among films, against a bar of 3.5% and 19% for predicting no change", "least_change_taken_as_resolved": "7%"}, "dielectric constant κ": {"bar": "missed, with an error in a change of 37% (45% among films), against a bar of 15% and 90% for predicting no change", "least_change_taken_as_resolved": "57%"}, "Tauc gap": {"bar": "missed, with an error in a change of 23%, against a bar of 9% and 39% for predicting no change", "least_change_taken_as_resolved": "26%"}, "mean bond length": {"bar": "missed, with an error in a change of 2.7% among films, against a bar of 2% and 22% for predicting no change", "least_change_taken_as_resolved": "4%"}, "mean coordination number": {"bar": "missed, with an error in a change of 13% (15% among films), against a bar of 10% and 69% for predicting no change", "least_change_taken_as_resolved": "17%"}}}, "atoms_in_the_cell": {"La": 4, "O": 66, "Si": 30}, "density_g_per_cm3": 2.688, "youngs_modulus_gpa": 62.236, "mean_coordination": 4.176, "mean_bond_length_angstrom": 1.747, "formation_energy_ev_per_atom": -3.092, "static_dielectric_constant": 5.304, "refractive_index": 1.523, "tauc_gap_ev": 6.78, "bulk_modulus_gpa": 31.861, "shear_modulus_gpa": 26.496, "electronic_dielectric_constant": 2.295, "hse06_gap_between_levels_at_gamma_ev": 6.41, "failures": [], "structure_from_the_learned_potential": {"cubic_cell_side_angstrom": 11.489, "positions_angstrom": {"La": [[2.05, 8.145, 9.179], [1.224, 1.405, 9.649], [10.034, 0.929, 0.453], [4.467, 7.259, 0.885]], "O": [[6.644, 4.841, 5.968], [8.594, 9.355, 2.52], [5.603, 3.247, 8.346], [0.12, 11.389, 6.158], [0.374, 0.293, 3.524], [1.343, 2.169, 7.574], [5.509, 5.378, 1.502], [6.153, 10.447, 9.91], [10.189, 1.154, 9.502], [5.592, 2.3, 10.761], [1.972, 8.96, 11.201], [7.077, 7.212, 2.262], [7.486, 4.943, 3.458], [3.445, 3.109, 3.287], [3.897, 0.306, 10.314], [4.743, 11.482, 7.904], [10.919, 9.521, 0.336], [2.131, 5.258, 4.118], [4.562, 5.534, 7.448], [8.916, 2.812, 0.336], [7.378, 4.103, 10.078], [11.044, 7.297, 10.46], [10.605, 9.316, 7.449], [5.472, 1.554, 3.221], [0.995, 3.517, 2.498], [3.565, 3.279, 6.686], [8.175, 8.452, 7.402], [7.447, 2.058, 5.019], [1.537, 9.126, 6.817], [7.546, 1.605, 9.162], [3.916, 9.287, 9.18], [4.606, 5.835, 4.749], [9.777, 4.966, 10.357], [2.402, 4.245, 0.256], [1.009, 10.705, 8.692], [1.554, 2.806, 5.019], [3.06, 0.821, 6.025], [2.776, 7.513, 5.327], [8.916, 7.835, 0.438], [3.963, 9.82, 6.012], [8.086, 5.216, 0.897], [3.812, 1.738, 1.094], [1.553, 10.019, 1.959], [8.42, 6.631, 5.365], [9.764, 10.512, 4.543], [9.071, 4.021, 5.386], [9.304, 9.097, 9.685], [10.046, 1.632, 4.756], [3.304, 6.417, 10.452], [3.393, 7.19, 2.764], [8.281, 11.011, 0.038], [3.228, 4.028, 9.223], [6.074, 7.388, 6.307], [0.864, 0.049, 11.488], [8.672, 11.036, 7.983], [0.079, 5.267, 0.739], [6.578, 9.091, 0.669], [5.735, 0.06, 0.709], [0.998, 5.354, 9.773], [7.43, 11.369, 3.604], [7.567, 9.101, 4.947], [9.119, 2.006, 7.154], [0.314, 2.681, 0.048], [3.018, 0.447, 3.168], [5.622, 0.265, 5.492], [1.915, 9.872, 4.401]], "Si": [[10.031, 8.48, 10.972], [1.745, 10.95, 3.235], [8.917, 2.421, 5.615], [4.658, 10.68, 9.304], [3.225, 6.454, 4.168], [4.768, 1.12, 11.455], [6.777, 10.576, 11.409], [4.333, 11.367, 6.354], [0.927, 3.862, 0.919], [6.563, 2.811, 9.573], [2.01, 3.694, 3.749], [7.002, 5.566, 2.037], [8.337, 10.081, 3.935], [6.478, 0.967, 4.335], [8.937, 1.089, 8.492], [3.947, 1.7, 2.71], [7.931, 5.105, 5.008], [4.247, 4.01, 7.943], [2.6, 9.079, 5.587], [11.161, 5.683, 10.715], [8.562, 4.225, 11.198], [0.421, 10.262, 7.284], [9.151, 9.505, 8.135], [2.328, 2.259, 6.35], [7.589, 7.888, 6.009], [5.435, 5.908, 6.127], [2.539, 5.013, 10.322], [1.015, 10.01, 0.438], [7.835, 8.395, 1.484], [10.825, 0.225, 4.776]]}}, "structure_relaxed_by_dft": {"cubic_cell_side_angstrom": 11.487, "positions_angstrom": {"La": [[2.05, 8.154, 9.159], [1.223, 1.411, 9.642], [10.011, 0.919, 0.424], [4.508, 7.16, 0.886]], "O": [[6.656, 4.845, 5.989], [8.545, 9.303, 2.556], [5.593, 3.232, 8.338], [0.126, 11.389, 6.141], [0.386, 0.297, 3.51], [1.321, 2.173, 7.568], [5.533, 5.273, 1.509], [6.15, 10.452, 9.912], [10.184, 1.147, 9.492], [5.588, 2.299, 10.757], [1.945, 8.978, 11.165], [7.03, 7.171, 2.22], [7.517, 4.945, 3.476], [3.451, 3.134, 3.292], [3.887, 0.305, 10.311], [4.749, 0.015, 7.9], [10.916, 9.485, 0.405], [2.129, 5.256, 4.153], [4.548, 5.515, 7.453], [8.878, 2.792, 0.307], [7.356, 4.124, 10.073], [11.026, 7.291, 10.462], [10.607, 9.321, 7.423], [5.492, 1.589, 3.199], [0.998, 3.533, 2.5], [3.557, 3.255, 6.672], [8.181, 8.439, 7.448], [7.469, 2.078, 4.995], [1.556, 9.144, 6.809], [7.548, 1.614, 9.163], [3.915, 9.296, 9.141], [4.618, 5.826, 4.759], [9.782, 4.94, 10.336], [2.401, 4.252, 0.257], [1.009, 10.713, 8.684], [1.544, 2.787, 5.008], [3.032, 0.799, 6.032], [2.793, 7.521, 5.321], [8.877, 7.84, 0.42], [3.991, 9.826, 5.996], [8.126, 5.202, 0.909], [3.802, 1.755, 1.09], [1.597, 10.048, 1.944], [8.412, 6.65, 5.386], [9.762, 10.529, 4.508], [9.093, 4.042, 5.406], [9.36, 9.146, 9.696], [10.065, 1.649, 4.758], [3.316, 6.396, 10.42], [3.414, 7.16, 2.761], [8.268, 10.961, 0.075], [3.21, 3.994, 9.216], [6.067, 7.387, 6.34], [0.816, 0.047, 11.48], [8.665, 11.039, 7.965], [0.08, 5.281, 0.738], [6.537, 9.079, 0.68], [5.718, 0.06, 0.715], [0.994, 5.342, 9.763], [7.41, 11.361, 3.613], [7.564, 9.128, 5.006], [9.113, 2.015, 7.149], [0.304, 2.693, 0.045], [3.044, 0.47, 3.183], [5.609, 0.322, 5.485], [1.939, 9.877, 4.389]], "Si": [[10.029, 8.484, 10.99], [1.773, 10.966, 3.232], [8.931, 2.439, 5.611], [4.658, 10.688, 9.293], [3.235, 6.444, 4.175], [4.757, 1.126, 11.455], [6.754, 10.563, 11.42], [4.336, 11.378, 6.348], [0.923, 3.869, 0.922], [6.556, 2.815, 9.569], [2.008, 3.699, 3.757], [7.022, 5.516, 2.042], [8.318, 10.075, 3.952], [6.482, 0.995, 4.324], [8.929, 1.091, 8.48], [3.959, 1.729, 2.707], [7.944, 5.118, 5.029], [4.234, 3.985, 7.931], [2.622, 9.086, 5.578], [11.156, 5.679, 10.705], [8.557, 4.22, 11.181], [0.428, 10.267, 7.271], [9.166, 9.514, 8.139], [2.309, 2.244, 6.344], [7.58, 7.897, 6.05], [5.436, 5.903, 6.142], [2.535, 4.997, 10.307], [1.004, 10.012, 0.446], [7.799, 8.376, 1.482], [10.833, 0.235, 4.76]]}}, "run_times": ["melt and quench on the learned potential PET-MAD-S 1.6 (with VASP's single points, to correct its pressure), 6 runs (97 to 102 atoms): 6,422 to 8,557 s each on 4 vCPUs (AMD EPYC).", "r²SCAN+rVV10 relaxation in VASP, 6 runs (97 to 102 atoms): 268 to 2,185 s each on 16 vCPUs (AMD EPYC, Intel Xeon).", "r²SCAN response to a field in VASP, 4 runs (97 to 102 atoms): 1,085 to 2,653 s each on 16 vCPUs (AMD EPYC, Intel Xeon).", "r²SCAN+rVV10 force constants in VASP, 4 runs (97 to 102 atoms): 652 to 1,025 s each on 16 vCPUs (AMD EPYC).", "r²SCAN+rVV10 elastic constants in VASP, 6 runs (97 to 102 atoms): 946 to 2,690 s each on 16 vCPUs (AMD EPYC, Intel Xeon).", "HSE06 levels in VASP, 4 runs (97 to 102 atoms): 158 to 216 s each on 16 vCPUs (AMD EPYC, Intel Xeon).", "r²SCAN optical spectrum in VASP, 4 runs (97 to 102 atoms): 781 to 1,092 s each on 16 vCPUs (AMD EPYC).", "r²SCAN response to a field in VASP (again, by damped steps, as the Born charges had missed their sum rule) (102 atoms): 2,249 s on 16 vCPUs (AMD EPYC)."]}